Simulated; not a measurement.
{"formula": "Ba2In5Sn3", "space_group": "Ibam", "property": "plasma frequency and Fermi velocity", "method": {"name": "r²SCAN", "program": "The DFT code and BoltzTraP2 26.3.1", "known_error": "In our tests on 28 metals, its plasma frequencies missed the measured ones by 13% in the median and were mostly too high, most of all in the magnets Fe and FeSn, at 1.7 and 2.6 times the measured."}, "notes": ["BoltzTraP2 interpolated the bands from 8302 irreducible k-points. The sums over the Fermi surface are at 300 K, without spin–orbit coupling. The plasma frequency is Drude's, unscreened. All electrons are taken to have one mean free path λ, which isn't calculated. Correlations that make electrons heavier are left out.", "The remaining notes are on the crystal's structure and ground state.", "r²SCAN puts grey tin, the reference for Sn, about 0.1 eV per atom too far below white tin, the metal (against the real difference in Mehl et al., arXiv:2010.07168). So a metal's formation energy can be about 0.1 eV too high for each Sn atom, as our fit to measured intermetallics also finds, with a wide scatter. That changes its energy above the hull only where elemental Sn is a competing phase."], "structure": {"cell": {"a": 11.209, "b": 15.02, "c": 7.473}, "sites": [["Ba", "8j", 0.2495, 0.3749, 0], ["In", "4a", 0, 0, 0.25], ["In", "8g", 0, 0.2487, 0.25], ["In", "8j", 0.1204, 0.6281, 0], ["Sn", "4b", 0.5, 0, 0.25], ["Sn", "8j", 0.1251, 0.1236, 0]], "relaxed_in": "r²SCAN", "starting_structure": "a calculated one from the Alexandria database"}, "values": {"plasma_frequency_eV": 4.24, "rms_fermi_velocity_1e5_m_per_s": 7.99, "resistivity_times_mean_free_path_1e-16_ohm_m2": 23.3, "lowest_plasma_frequency_eV": 1.92, "highest_plasma_frequency_eV": 5.18, "resistivity_times_mean_free_path_along_best_axis_1e-16_ohm_m2": 16.0, "resistivity_times_mean_free_path_along_worst_axis_1e-16_ohm_m2": 84.3}, "ground_state": {"method": "r²SCAN", "program": "dft", "energy_above_hull_meV_per_atom": 26, "magnetic_order": "none"}, "notes_on_the_results": {"notes": ["The plasma frequency is 5.18 eV along c, 4.84 along b and 1.92 along a, with a root mean square of 4.24. On their own k-mesh, these sums have 0.34 states per eV and atom at the Fermi level.", "The resistivity times λ is 16.0 × 10⁻¹⁶ Ω m² along c, 18.4 along b and 84.3 along a, with a harmonic mean of 23.3."]}, "run_times": {"this_property": ["r²SCAN single point with band energies, 19 runs (20 atoms, 96 k-points): from 28 s (bands at 30 k-points) to 8.2 min (bands at 1,383 k-points) on 16 vCPUs, summing to 69 min.", "BoltzTraP2, band interpolation and Boltzmann transport, 6 runs (20 atoms): from 3 s (7 bands, 30 irreducible k-points) to 70 s (8 bands, 2,902 irreducible k-points) on 4 vCPUs (AMD EPYC), summing to 96 s.", "BoltzTraP2, band interpolation and Boltzmann transport (20 atoms, 8 bands, 8,302 irreducible k-points): 4.6 min on 32 vCPUs (AMD EPYC).", "Together these used 21 vCPU-hours."]}}